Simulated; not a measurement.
{"material": "amorphous Ta₀.₇Si₀.₃O₂.₃₅ on monolayer MoS₂", "family": "amorphous insulators on monolayer channels", "design": {"channel": "MoS2", "host": "Ta", "guest": "Si", "share": 0.3, "nitrogen": 0}, "what": "one periodic stack of amorphous Ta₀.₇Si₀.₃O₂.₃₅ and monolayer MoS₂, with two interfaces", "formula": "Mo12Ta24H8O84S24Si10", "method": "A stack is periodic, with one perfect trigonal prismatic sheet of 12 formula units between the two faces of a film of the insulator. The film was melted and quenched alone by the learned potential PET-MAD, with every mass set to 25 u, and four hydrogens on each face, which extra anions balance (two H₂O in an oxide). Restraints kept it within 21 Å, the anions apart, and each hydrogen on an anion near its face. That potential, with D3's dispersion, laid the sheet on the film and set the stack's height. Then r²SCAN+rVV10 relaxed its atoms for up to about eight steps at Γ, and r²SCAN at one other k-point lined up the sheet and the film's middle by the potentials at their atoms. The insulator's edges are medians over 6 cells of the glass alone, which PET-MAD quenched and r²SCAN relaxed. They are from PBE0 with 1/ε∞ of exact exchange, in one snapshot of PET-MAD's zero-point and 300 K vibrations. The sheet is cut from the 2H crystal, as r²SCAN+rVV10 relaxes that. Its edges are the free sheet's in HSE06, each moved as spin–orbit coupling moves r²SCAN's. The code is our DFT code, but for the crystal, the spin–orbit shifts and the glass's ε∞, which are VASP's.", "check_against_measurements": {"summary": "This method failed its check, against 20 barriers for holes by photoemission on MoS₂ and WS₂ of one or more layers. A change of insulator was 1.31 eV off (root mean square), where 0.5 was allowed and predicting no change gives 1.28. The values were 1.0 eV off, and the worst, one each of TiO₂ and ZnO, 2.5 eV. Three changes of channel on silica were 0.95 eV off, against 0.57. Six conduction edges by internal photoemission were from 0.4 eV too low to 1.4 eV too high. These figures are from before hydrogen was tethered to the anions in the melt. The channel's gap, which the barrier for electrons subtracts, is unchecked, as are the density, the permittivity and the bonds.", "properties": {}}, "caveats": ["The barriers rest on the dipoles of the film's faces, which the potential and the assumed amount of hydrogen set, and the standard errors leave that out. The potential feels no long-range field, and nothing keeps a film unpolarised. So a stack's barriers are for the film's middle, between faces whose own can differ by 2 eV. An insulator that is grown on a sheet may meet it quite differently, and its screening of the sheet's gap isn't included.", "A stack has a gap if r²SCAN gives it over 0.3 eV at its one k-point. The others are averaged in, and the mean is unsound if they are the majority.", "By our own rule, a cell is partly crystallised if its cations' strongest Bragg peak is over half a perfect crystal's. Glassy ones have 0.15 to 0.4 of it, and some lie between.", "The hybrid's gaps of these glasses can miss those of real films by about 2 eV either way. Silica's is 9.9 eV against a measured 8.9 (Afanas'ev and Stesmans, 2000).", "The quick quench leaves defects in some films, such as molecules of water, or silicon with under four anions."], "this_stack": {"electron_barrier_ev": 1.061, "hole_barrier_ev": 3.028, "r2scan_gap_at_one_k_point_ev": 2.121}, "mean_of_all_stacks": {"electron_barrier_ev": 1.301, "hole_barrier_ev": 2.797, "percent_with_a_gap": 100.0}, "partly_crystallised": false, "strongest_bragg_peak_of_the_cations": 0.263, "closest_pair_across_without_hydrogen": {"atoms": "S–O", "angstrom": 2.92}, "hydrogens_on_no_anion": 0, "oxygens_with_two_or_more_hydrogens": 1, "silicons_with_under_four_anions": 0, "quench_ps": 13.8, "structure_from_learned_potential": {"lattice_angstrom": [[11.0, 0.0, 0.0], [-5.5, 9.526, 0.0], [0.0, 0.0, 27.229]], "sites_fractional": [["Mo", 0.1937, 0.6844, 0.0554], ["S", 0.8608, 0.3512, 0.9972], ["S", 0.8615, 0.3524, 0.1113], ["Mo", 0.3606, 0.0191, 0.0559], ["S", 0.028, 0.6851, 0.9979], ["S", 0.0265, 0.6841, 0.112], ["Mo", 0.1936, 0.1844, 0.0552], ["S", 0.8605, 0.8514, 0.9978], ["S", 0.8601, 0.8522, 0.112], ["Mo", 0.3602, 0.5175, 0.0553], ["S", 0.0275, 0.1838, 0.9977], ["S", 0.0265, 0.1843, 0.1119], ["Mo", 0.5285, 0.8523, 0.0561], ["S", 0.1944, 0.5185, 0.998], ["S", 0.1928, 0.517, 0.1122], ["Mo", 0.527, 0.3524, 0.0547], ["S", 0.1944, 0.018, 0.9984], ["S", 0.1922, 0.0181, 0.1126], ["Mo", 0.6942, 0.6853, 0.055], ["S", 0.3595, 0.3512, 0.998], ["S", 0.3603, 0.3512, 0.1121], ["Mo", 0.8603, 0.0179, 0.0548], ["S", 0.5268, 0.6858, 0.9985], ["S", 0.5274, 0.6843, 0.1126], ["Mo", 0.6952, 0.1852, 0.0546], ["S", 0.3627, 0.8533, 0.0], ["S", 0.3603, 0.8517, 0.113], ["Mo", 0.8607, 0.5177, 0.0545], ["S", 0.5267, 0.1848, 0.9981], ["S", 0.53, 0.1881, 0.1115], ["Mo", 0.0265, 0.8511, 0.0552], ["S", 0.694, 0.5187, 0.9977], ["S", 0.6945, 0.5187, 0.1118], ["Mo", 0.027, 0.3506, 0.0546], ["S", 0.6932, 0.017, 0.998], ["S", 0.6958, 0.0202, 0.1123], ["Si", 0.862, 0.9016, 0.6321], ["Si", 0.3349, 0.0877, 0.2646], ["Ta", 0.7062, 0.2643, 0.5489], ["O", 0.3852, 0.4977, 0.5757], ["O", 0.7053, 0.4746, 0.6623], ["O", 0.9336, 0.8819, 0.3], ["O", 0.0278, 0.6892, 0.3404], ["O", 0.2389, 0.8878, 0.8384], ["O", 0.7823, 0.6794, 0.7463], ["O", 0.6075, 0.3429, 0.5141], ["O", 0.2257, 0.8712, 0.721], ["O", 0.4897, 0.9526, 0.6992], ["O", 0.3408, 0.4627, 0.3963], ["O", 0.0301, 0.6792, 0.789], ["O", 0.7905, 0.2889, 0.4833], ["Ta", 0.6818, 0.3769, 0.4422], ["Ta", 0.8829, 0.2734, 0.28], ["O", 0.2458, 0.0971, 0.7711], ["O", 0.9296, 0.0421, 0.6001], ["O", 0.9365, 0.0952, 0.4101], ["O", 0.6515, 0.594, 0.5791], ["O", 0.5024, 0.2049, 0.6941], ["O", 0.3457, 0.3417, 0.7258], ["O", 0.4557, 0.8796, 0.3884], ["O", 0.5518, 0.5344, 0.8915], ["Ta", 0.3644, 0.2967, 0.5553], ["Si", 0.5706, 0.317, 0.6504], ["Ta", 0.3706, 0.9636, 0.5375], ["O", 0.5365, 0.1956, 0.4238], ["O", 0.613, 0.5064, 0.442], ["O", 0.8747, 0.5003, 0.4217], ["O", 0.349, 0.9268, 0.4695], ["O", 0.861, 0.0423, 0.7866], ["Si", 0.5443, 0.799, 0.3767], ["Ta", 0.4565, 0.5339, 0.4496], ["O", 0.8508, 0.2426, 0.582], ["O", 0.3013, 0.4053, 0.3056], ["O", 0.9696, 0.8811, 0.3904], ["Ta", 0.0967, 0.6598, 0.8624], ["O", 0.6264, 0.246, 0.612], ["Ta", 0.3611, 0.0133, 0.6766], ["Ta", 0.0007, 0.2186, 0.5642], ["O", 0.3306, 0.112, 0.5383], ["Ta", 0.0095, 0.2337, 0.7847], ["O", 0.4667, 0.5599, 0.8019], ["O", 0.1706, 0.419, 0.7651], ["O", 0.2548, 0.1748, 0.2463], ["O", 0.0778, 0.1731, 0.7298], ["O", 0.4105, 0.7187, 0.6053], ["O", 0.9328, 0.4171, 0.3232], ["O", 0.7492, 0.1856, 0.3941], ["O", 0.7251, 0.7371, 0.8295], ["Ta", 0.5926, 0.1942, 0.3543], ["O", 0.4377, 0.1556, 0.3117], ["O", 0.954, 0.1739, 0.5009], ["O", 0.2085, 0.9333, 0.2787], ["O", 0.9178, 0.7897, 0.6179], ["O", 0.1294, 0.1051, 0.3374], ["O", 0.4737, 0.5728, 0.6826], ["Ta", 0.1584, 0.9005, 0.7809], ["Ta", 0.358, 0.5166, 0.7454], ["Ta", 0.2811, 0.6012, 0.5523], ["O", 0.7285, 0.2435, 0.877], ["O", 0.192, 0.5503, 0.343], ["Si", 0.4858, 0.848, 0.7409], ["O", 0.2383, 0.7412, 0.9095], ["Ta", 0.849, 0.6536, 0.8093], ["O", 0.6987, 0.9005, 0.3553], ["Si", 0.2271, 0.1787, 0.7232], ["O", 0.4573, 0.3361, 0.6183], ["Ta", 0.7996, 0.5919, 0.6076], ["O", 0.0895, 0.2326, 0.8452], ["O", 0.3592, 0.6887, 0.7327], ["O", 0.2332, 0.0913, 0.6765], ["O", 0.8465, 0.4893, 0.5685], ["Si", 0.8307, 0.3596, 0.8388], ["O", 0.246, 0.6596, 0.8255], ["O", 0.4906, 0.9976, 0.8937], ["O", 0.4785, 0.9041, 0.7955], ["O", 0.4348, 0.091, 0.22], ["O", 0.9666, 0.7878, 0.2066], ["O", 0.0595, 0.3072, 0.2472], ["Ta", 0.8084, 0.8678, 0.7528], ["O", 0.9451, 0.7026, 0.8723], ["Ta", 0.896, 0.976, 0.3532], ["O", 0.5106, 0.7442, 0.873], ["O", 0.0432, 0.3923, 0.4176], ["O", 0.1865, 0.6952, 0.4195], ["O", 0.9743, 0.464, 0.8694], ["O", 0.5587, 0.725, 0.4263], ["O", 0.6921, 0.8156, 0.6267], ["Si", 0.3099, 0.8584, 0.4147], ["Si", 0.5647, 0.6447, 0.8496], ["Ta", 0.3964, 0.8235, 0.8576], ["O", 0.1143, 0.4309, 0.5606], ["O", 0.9787, 0.8826, 0.791], ["Ta", 0.038, 0.5497, 0.3801], ["O", 0.888, 0.9292, 0.6911], ["O", 0.2517, 0.9377, 0.3807], ["O", 0.6712, 0.3798, 0.3623], ["O", 0.1845, 0.232, 0.5744], ["Ta", 0.5215, 0.6395, 0.6203], ["O", 0.9357, 0.1398, 0.3098], ["O", 0.6273, 0.8345, 0.7401], ["O", 0.4642, 0.6758, 0.3358], ["Ta", 0.09, 0.8799, 0.3376], ["Ta", 0.1519, 0.2312, 0.2862], ["Si", 0.3221, 0.5273, 0.3435], ["O", 0.814, 0.2984, 0.2186], ["O", 0.3646, 0.6101, 0.4928], ["O", 0.8817, 0.3024, 0.7922], ["O", 0.5663, 0.0641, 0.5384], ["O", 0.2522, 0.7573, 0.5453], ["O", 0.3481, 0.964, 0.6123], ["O", 0.6929, 0.1608, 0.3021], ["Ta", 0.8954, 0.2254, 0.4366], ["O", 0.7644, 0.4563, 0.8181], ["O", 0.372, 0.3718, 0.4926], ["H", 0.3935, 0.0695, 0.1878], ["H", 0.7144, 0.2612, 0.2147], ["H", 0.0585, 0.8108, 0.2181], ["H", 0.9291, 0.8126, 0.2347], ["H", 0.6428, 0.1535, 0.8731], ["H", 0.4541, 0.0323, 0.9188], ["H", 0.5736, 0.4624, 0.8833], ["H", 0.0497, 0.1548, 0.8677]]}, "structure_after_r2scan": {"lattice_angstrom": [[11.0, 0.0, 0.0], [-5.5, 9.526, 0.0], [0.0, 0.0, 27.229]], "sites_fractional": [["Mo", 0.2335, 0.6676, 0.056], ["S", 0.9006, 0.3348, 0.9984], ["S", 0.9018, 0.3341, 0.1133], ["Mo", 0.4006, 0.0008, 0.0561], ["S", 0.0645, 0.6655, 0.9993], ["S", 0.0666, 0.6675, 0.1135], ["Mo", 0.2341, 0.1679, 0.0556], ["S", 0.9001, 0.834, 0.9981], ["S", 0.9001, 0.8354, 0.1128], ["Mo", 0.4005, 0.5015, 0.0558], ["S", 0.0676, 0.1681, 0.998], ["S", 0.0674, 0.1679, 0.1128], ["Mo", 0.568, 0.8351, 0.0567], ["S", 0.2343, 0.5023, 0.9982], ["S", 0.2335, 0.5008, 0.1132], ["Mo", 0.5672, 0.3354, 0.0559], ["S", 0.234, 0.0002, 0.9984], ["S", 0.2329, 0.0007, 0.1131], ["Mo", 0.734, 0.6681, 0.0559], ["S", 0.4007, 0.3349, 0.9983], ["S", 0.3999, 0.3344, 0.1131], ["Mo", 0.9006, 0.0012, 0.0553], ["S", 0.5676, 0.6693, 0.999], ["S", 0.5673, 0.6673, 0.1136], ["Mo", 0.735, 0.1681, 0.0558], ["S", 0.4023, 0.8344, 0.9996], ["S", 0.4001, 0.8342, 0.1138], ["Mo", 0.8994, 0.5001, 0.0564], ["S", 0.5675, 0.1685, 0.9989], ["S", 0.5685, 0.1687, 0.1128], ["Mo", 0.0661, 0.8338, 0.0559], ["S", 0.7339, 0.5012, 0.9985], ["S", 0.7334, 0.5014, 0.1136], ["Mo", 0.0676, 0.3349, 0.0555], ["S", 0.7332, 0.0009, 0.9984], ["S", 0.7357, 0.0022, 0.1135], ["Si", 0.8559, 0.9045, 0.6324], ["Si", 0.3198, 0.1072, 0.2625], ["Ta", 0.6967, 0.2656, 0.5538], ["O", 0.3826, 0.5003, 0.5733], ["O", 0.688, 0.475, 0.6652], ["O", 0.9223, 0.8815, 0.2993], ["O", 0.0211, 0.7008, 0.3411], ["O", 0.2305, 0.8971, 0.837], ["O", 0.7748, 0.6847, 0.746], ["O", 0.5876, 0.3352, 0.519], ["O", 0.2072, 0.8731, 0.7191], ["O", 0.472, 0.9539, 0.6977], ["O", 0.337, 0.4619, 0.3927], ["O", 0.02, 0.6849, 0.7893], ["O", 0.7839, 0.3022, 0.4884], ["Ta", 0.6728, 0.3734, 0.4438], ["Ta", 0.8559, 0.2817, 0.2792], ["O", 0.2318, 0.1012, 0.7694], ["O", 0.9259, 0.0441, 0.5996], ["O", 0.9003, 0.1022, 0.4051], ["O", 0.6454, 0.5929, 0.5808], ["O", 0.4823, 0.2053, 0.6957], ["O", 0.3336, 0.3463, 0.7245], ["O", 0.4434, 0.875, 0.3869], ["O", 0.5559, 0.547, 0.8902], ["Ta", 0.3626, 0.2966, 0.551], ["Si", 0.5584, 0.316, 0.652], ["Ta", 0.3612, 0.9635, 0.5363], ["O", 0.5089, 0.2044, 0.4238], ["O", 0.6089, 0.5088, 0.4463], ["O", 0.8646, 0.5086, 0.4226], ["O", 0.3501, 0.932, 0.468], ["O", 0.852, 0.0464, 0.7868], ["Si", 0.5325, 0.7974, 0.3727], ["Ta", 0.4517, 0.5352, 0.4467], ["O", 0.8467, 0.2432, 0.5826], ["O", 0.2785, 0.4091, 0.301], ["O", 0.9707, 0.9075, 0.3896], ["Ta", 0.0902, 0.6726, 0.8643], ["O", 0.6249, 0.2437, 0.6185], ["Ta", 0.3438, 0.0155, 0.6752], ["Ta", 0.9967, 0.2198, 0.5629], ["O", 0.3163, 0.1075, 0.5347], ["Ta", 0.9997, 0.2376, 0.7855], ["O", 0.4572, 0.5643, 0.8022], ["O", 0.1625, 0.4243, 0.7668], ["O", 0.2298, 0.1811, 0.2414], ["O", 0.0653, 0.182, 0.7283], ["O", 0.404, 0.7212, 0.6026], ["O", 0.9178, 0.4228, 0.3245], ["O", 0.7329, 0.2264, 0.4016], ["O", 0.7159, 0.7482, 0.8272], ["Ta", 0.5665, 0.2107, 0.3545], ["O", 0.4208, 0.1851, 0.3096], ["O", 0.9452, 0.1768, 0.4996], ["O", 0.2025, 0.9515, 0.2796], ["O", 0.9107, 0.792, 0.6205], ["O", 0.1089, 0.1208, 0.3337], ["O", 0.4617, 0.5766, 0.6816], ["Ta", 0.1456, 0.9044, 0.7799], ["Ta", 0.3474, 0.5203, 0.7457], ["Ta", 0.2769, 0.6017, 0.5496], ["O", 0.7253, 0.2524, 0.8793], ["O", 0.1791, 0.552, 0.3456], ["Si", 0.4723, 0.8513, 0.7393], ["O", 0.2349, 0.7598, 0.9097], ["Ta", 0.8397, 0.6594, 0.8098], ["O", 0.685, 0.8997, 0.35], ["Si", 0.2128, 0.1833, 0.7217], ["O", 0.4492, 0.3291, 0.6157], ["Ta", 0.7907, 0.5927, 0.6116], ["O", 0.0831, 0.235, 0.8448], ["O", 0.3462, 0.691, 0.7318], ["O", 0.216, 0.0949, 0.6748], ["O", 0.8311, 0.4847, 0.5725], ["Si", 0.8254, 0.3684, 0.841], ["O", 0.2374, 0.669, 0.8265], ["O", 0.4813, 0.0115, 0.8911], ["O", 0.467, 0.9091, 0.7938], ["O", 0.4283, 0.1161, 0.2203], ["O", 0.9611, 0.749, 0.2128], ["O", 0.0316, 0.3196, 0.2447], ["Ta", 0.7949, 0.8713, 0.753], ["O", 0.9383, 0.715, 0.8719], ["Ta", 0.884, 0.9849, 0.3484], ["O", 0.5036, 0.7534, 0.8721], ["O", 0.0344, 0.4019, 0.4207], ["O", 0.1727, 0.7026, 0.4199], ["O", 0.9689, 0.4764, 0.871], ["O", 0.5524, 0.7233, 0.4213], ["O", 0.686, 0.8185, 0.6259], ["Si", 0.3024, 0.862, 0.4136], ["Si", 0.5575, 0.6531, 0.8489], ["Ta", 0.3899, 0.8335, 0.8571], ["O", 0.1099, 0.4325, 0.5595], ["O", 0.9672, 0.8873, 0.7911], ["Ta", 0.0246, 0.5556, 0.3806], ["O", 0.8781, 0.9353, 0.6916], ["O", 0.2493, 0.9475, 0.3799], ["O", 0.6547, 0.3956, 0.3631], ["O", 0.1812, 0.2351, 0.5708], ["Ta", 0.5142, 0.6425, 0.6194], ["O", 0.9105, 0.1401, 0.303], ["O", 0.6153, 0.8399, 0.7382], ["O", 0.4491, 0.6753, 0.3318], ["Ta", 0.0831, 0.8905, 0.3382], ["Ta", 0.1261, 0.239, 0.2804], ["Si", 0.3082, 0.5272, 0.3419], ["O", 0.772, 0.3089, 0.2229], ["O", 0.3615, 0.6129, 0.4899], ["O", 0.8753, 0.3094, 0.7945], ["O", 0.5566, 0.0661, 0.5412], ["O", 0.2453, 0.757, 0.5427], ["O", 0.3315, 0.9658, 0.6108], ["O", 0.6736, 0.1665, 0.309], ["Ta", 0.8827, 0.2375, 0.4384], ["O", 0.7584, 0.4629, 0.8189], ["O", 0.3607, 0.3711, 0.4897], ["H", 0.3915, 0.0843, 0.1877], ["H", 0.6729, 0.2717, 0.2168], ["H", 0.055, 0.7793, 0.2242], ["H", 0.9262, 0.7884, 0.2373], ["H", 0.6378, 0.1631, 0.876], ["H", 0.439, 0.0456, 0.9142], ["H", 0.5199, 0.4485, 0.8848], ["H", 0.0468, 0.1596, 0.8684]]}, "definitions": "The barrier for holes is the channel's valence edge less the insulator's, and that for electrons is the insulator's conduction edge less the channel's. By our own rule, the glass's valence edge passes over one filled level for every 20 anions, which in oxides usually puts it 0.2 to 0.7 eV under the highest, and with nitrogen can put it further. Its conduction edge passes over up to as many empty levels that are spread over fewer than ten atoms.", "run_times": ["r²SCAN and HSE06 on the channel in our DFT code, 2 runs (3 to 12 atoms): 8 to 30 s each on 16 vCPUs (AMD EPYC, Intel Xeon).", "melt, quench and vibrations of the glass with PET-MAD, 6 runs (104 atoms): 1,249 to 1,874 s each on 4 vCPUs (AMD EPYC, Intel Xeon).", "r²SCAN relaxation of the glass in our DFT code, 6 runs (104 atoms): 142 to 403 s each on 16 vCPUs (AMD EPYC, Intel Xeon).", "levels of the glass in our DFT code, once with HSE06 and twice with dielectric-dependent PBE0, 6 runs (104 atoms): 232 to 567 s each on 16 vCPUs (AMD EPYC, Intel Xeon).", "melt and quench of the film with PET-MAD, 16 runs (126 atoms): 1,244 to 2,056 s each on 4 vCPUs (AMD EPYC, Intel Xeon).", "relaxation of the sheet on the film with PET-MAD and D3, 16 runs (162 atoms): 260 to 736 s each on 4 vCPUs (AMD EPYC, Intel Xeon).", "r²SCAN+rVV10 relaxation of the stack in our DFT code, 16 runs (162 atoms): 72 to 241 s each on 16 vCPUs (AMD EPYC, Intel Xeon)."]}